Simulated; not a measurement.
{"formula": "YVO4", "space_group": "I4_1/amd", "property": "the band gap in LAK, TASK, mTASK or HLE17, semilocal stand-ins for a hybrid", "method": {"name": "a meta-GGA made for gaps, starting from the crystal as relaxed in r²SCAN", "program": "VASP 6.6.1", "settings": {"functional": "HLE17"}, "run_in": "HLE17", "in_general": "Each meta-GGA is self-consistent on the ground state's structure and magnetic order, without spin–orbit coupling. In our tests against measured gaps, mean errors for s–p semiconductors and wide-gap insulators were: TASK +0.1 and −0.5 eV, mTASK +0.4 and +0.5, LAK −0.2 and −2.4, HLE17 −0.3 and −1.7, and r²SCAN −0.6 and −2.5. All were low for oxides with empty d shells, and TASK averaged −0.7 in oxides and fluorides. VASP gives the levels, and our own scripts find the band edges. Any check in GPAW calls Libxc through a wrapper of our own for LAK and HLE17, and makes some of its PAW files afresh.", "caveats": ["HLE17's authors scaled its exchange and correlation empirically, partly to match semiconductors' measured band gaps, and this crystal may have been among those used."]}, "values": {"band_gap_in_HLE17_in_eV": 3.06, "excess_of_the_least_direct_gap_over_the_band_gap_in_HLE17_in_eV": 0}, "structure": {"origin_choice": 2, "cell": {"a": 7.129, "c": 6.284}, "sites": [["Y", "4a", 0, 0.75, 0.125], ["V", "4b", 0, 0.25, 0.375], ["O", "16h", 0, 0.066, 0.2014]], "relaxed_in": "r²SCAN", "starting_structure": "a measured one from the Crystallography Open Database"}, "notes_on_the_results": {"notes": ["Band gap in HLE17, by VASP, on the structure that r²SCAN gave: 3.06 eV, direct, at Γ.", "Band gap in r²SCAN itself, by our DFT code in the ground state: 3.34 eV, direct, at Γ."]}, "run_times": {"this_calculation": ["VASP, HLE17 ground state and band-edge search (12 atoms, 4×4×4 k-mesh): 3.4 min on 16 vCPUs (AMD EPYC)."]}}